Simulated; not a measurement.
{"property": "adsorption energy", "adsorbate": "AlCl3", "adsorbate_name": "aluminium trichloride", "adsorbate_formula": "AlCl3", "surface": "bare anatase TiO₂(101)", "series": ["Adsorption of the methylaluminium chlorides on bare anatase TiO₂(101), changing the number of Cl", "Adsorption of compounds of Al on bare anatase TiO₂(101), changing the ligands", "Adsorption of the compounds MCl3 on bare anatase TiO₂(101), changing the central atom M", "Adsorption of AlCl3 on bare oxides, changing the oxide", "Adsorption of AlCl3 on bare TiO₂ and SrTiO₃, changing the form and face"], "definition": "The energy of the slab with one adsorbate, less those of the relaxed clean slab and the free adsorbate, so that a negative one means binding. It has no zero-point, thermal or spin–orbit term.", "method": "Plane-wave PAW DFT, with a dipole correction and Gaussian smearing of 0.01 eV, extrapolated to none. r²SCAN+rVV10 relaxed the slabs at a cutoff of 570 eV with the Γ point. rev-vdW-DF2, RPBE-D3, HSE06-D3 and ωB97M-V are self-consistent single points on those structures, at 510 eV (570 for ωB97M-V). D3 is the dftd3 library's, with zero damping for RPBE and Becke–Johnson damping for HSE06. The free adsorbate is in a box, at Γ. The DFT code's cutoffs are the middle of a smooth edge, and its single points have its search for lower electronic states. The slab's runs have no spin, and that with the adsorbate was tested for a magnetic state.", "slab": "The slab was cut from the bulk crystal, with 4 corrugated layers, of which the lowest is held. Its back is bare and relaxed. Its cell has 96 O and 48 Ti, and one adsorbate on one side, which is 0.86 per nm².", "search": "The learned potential PET-MAD with D3 and another learned potential proposed poses from 208 starts and 68 further moves. DFT took a few steps in 9 trials, and went on to relax 3. The search was for the whole molecule, and didn't look for its reactions, whose products may lie much lower. Starts were put in contact, so a barrier may lie between the gas and a structure here.", "known_errors": "Against 25 measured energies of small molecules on bare MgO, TiO₂ and ZnO, r²SCAN+rVV10 passed our check. It missed them by 0.12 eV on average (20% of their mean), always binding too strongly, and changes between like cases by 0.08 eV (23%). The other methods' errors in the energies were 9% in rev-vdW-DF2, 17% in RPBE-D3, 24% in HSE06-D3 and 19% in ωB97M-V. None of those adsorbates had Al or Cl, so this case counts as unchecked. In 76 adsorptions of molecules on silicon and, less often, its oxide and nitride, mostly weak ones, the mean differences from our values corrected to CCSD(T) were 8% (0.05 eV) for r²SCAN+rVV10, 10% for rev-vdW-DF2, 12% for ωB97M-V, 15% for RPBE-D3 and 17% for HSE06-D3. In 70 random cases, two searches that were at least as thorough as this one differed by over 0.05 eV in five (by up to 1.2 eV, or about 50%), and in a sixth only one of them found a minimum with the molecule whole. So a lower structure is missed in a few per cent or more. In 25 cases, 1.3 to 2 times the area moved the energy by 0.02 eV on average (1%), and 0.19 at most. In 27 cases on nine crystalline faces, a slab half as thick again moved it by 0.01 eV on average (1%) and 0.08 at most, but on rutile TiO₂(110) the thickness moved it by up to 0.3 eV (12%).", "notes": ["The energies count from a single molecule, but its vapour can be largely dimers or larger clusters, from which it would bind less strongly."], "adsorption_energy_eV": {"r²SCAN+rVV10": -2.72, "rev-vdW-DF2": -2.36, "RPBE-D3": -2.27, "HSE06-D3": -2.86, "ωB97M-V": -2.73}, "agreement": "The 5 functionals agree on the sign. They span 0.59 eV, or 22% of r²SCAN+rVV10's value.", "the_same_from_half_of_Al2Cl6_eV": {"r²SCAN+rVV10": -2.0, "rev-vdW-DF2": -1.73, "RPBE-D3": -1.7, "HSE06-D3": -2.15, "ωB97M-V": -2.05}, "log10_of_the_desorption_rate_per_s": {"about": "Only an estimate, which takes the binding energy for the barrier. Its prefactor of 1e16 per second is assumed, and could be off by two or three powers of ten. Each 0.1 eV of error in the energy is about another, and r²SCAN+rVV10 mostly binds too strongly, so the true rate is probably higher, and may lie outside the range. A reaction may come first.", "150 °C": {"r²SCAN+rVV10": -16, "range_over_the_functionals": [-18, -11]}, "300 °C": {"r²SCAN+rVV10": -8, "range_over_the_functionals": [-9, -4]}}, "in_r²SCAN+rVV10": {"geometry": {"about": "A bond here is a distance within 0.4 Å of the sum of two covalent radii, or 0.3 Å with H.", "binding": "Its Al is bonded to 1 O of the surface; 2 of its Cl are each bonded to 1 Ti of the surface.", "bonds_to_the_surface": {"adsorbate Al (which had bonds to 3 Cl) to surface O (which had bonds to 2 Ti)": {"ang": [1.77], "bond_index_ICOBI": [0.57]}, "adsorbate Cl (which had bonds to 1 Al) to surface Ti (which had bonds to 5 O)": {"ang": [2.68, 2.69], "bond_index_ICOBI": [0.26, 0.26]}}, "height_of_its_lowest_Al_over_the_outermost_O_ang": 1.56, "its_most_changed_bonds_free_and_adsorbed_ang": {"Al–Cl": [[2.066, 2.188], [2.066, 2.188], [2.066, 2.093]]}, "angles_free_and_adsorbed_deg": {"at its bonded Al": [[120.0, 120.0, 120.0], [105.2, 113.1, 113.2]]}, "largest_move_in_the_slab_but_for_H_ang": {"Ti": 0.27}, "shortest_distance_to_its_periodic_images_ang": 7.8}, "parts_of_the_energy_eV": {"straining_the_slab": 0.92, "straining_the_adsorbate": 0.92, "joining_the_two_in_those_shapes": -4.56}, "rVV10's_term_within_the_whole_eV": -0.4, "bader_charges_e": {"net_on_the_adsorbate's_atoms": 0.11, "at_its_closest_bonds_before_and_after": {"adsorbate Al (which had bonds to 3 Cl)": [2.44, 2.5], "surface O (which had bonds to 2 Ti)": [-1.04, -1.4], "adsorbate Cl (which had bonds to 1 Al)": [-0.81, -0.79], "surface Ti (which had bonds to 5 O)": [2.29, 2.31]}}, "dipole_of_the_free_adsorbate_debye": 0.0, "shift_of_the_vacuum_level_on_adsorption_eV": 0.76, "vibrations": {"about": "Harmonic and unscaled. The slab is fixed but for atoms bonded to the adsorbate (unless 6.5 or more times as heavy as their partner), so some modes are partly the slab's. The zero-point change is with all of it fixed. The adsorbed list has only modes with over 12% of their kinetic energy on the adsorbate, so it may lack the Al–O stretching against the surface, in which mostly the slab's lighter atom moves. Modes against the surface are rough, and those under 100 cm⁻¹ aren't listed.", "free_per_cm": [626, 624, 385, 200, 146, 145], "adsorbed_per_cm": [766, 560, 455, 421, 270, 187, 178, 143, 136, 106], "change_of_zero_point_energy_on_adsorption_eV": 0.04}, "structure": {"about": "In Å, from the slab's nearest atom, with z along the outward normal.", "cell_ang": [[11.325, 0.0, 0.0], [0.0, 10.247, 0.0], [0.0, 0.0, 34.0]], "adsorbate": ["Al 0.00 0.83 1.57", "Cl 0.00 -0.62 3.08", "Cl 1.74 2.16 1.65", "Cl -1.74 2.16 1.65"], "nearest_atoms_of_the_slab": ["O 0.00 0.00 0.00", "Ti -1.91 3.38 -0.73", "Ti 1.91 3.38 -0.73", "O 0.00 2.90 -0.79", "O -3.79 2.89 -0.66", "O 3.79 2.89 -0.66", "Ti 0.00 1.16 -1.63", "O -1.89 1.46 -1.51", "O 1.89 1.46 -1.51", "O -1.87 5.03 0.05", "O 1.87 5.03 0.05", "O -3.77 -0.11 -0.03", "O 3.77 -0.11 -0.03", "Ti 0.00 -1.73 -0.89", "Ti -3.77 1.06 -1.45", "Ti 3.77 1.06 -1.45"]}}, "orbital_levels_from_the_vacuum_eV": {"about": "A thin slab's edges differ from a thick crystal's, and may be those of either face. An empty level within 1.2 eV of the vacuum is left out.", "r²SCAN+rVV10": {"clean_slab_over_the_whole_zone": {"highest_filled": -7.73, "lowest_empty": -4.96}, "free_adsorbate": {"highest_filled": -8.32, "lowest_empty": -1.8}, "clean_slab_on_the_mesh": {"highest_filled": -7.85, "lowest_empty": -4.96}, "with_the_adsorbate_on_the_mesh": {"highest_filled": -8.43, "lowest_empty": -5.72, "shares_of_those_on_the_adsorbate": [0.96, 0.0]}}, "HSE06": {"clean_slab_over_the_whole_zone": {"highest_filled": -8.46, "lowest_empty": -4.55}, "free_adsorbate": {"highest_filled": -9.01, "lowest_empty": -1.85}, "clean_slab_on_the_mesh": {"highest_filled": -8.58, "lowest_empty": -4.55}, "with_the_adsorbate_on_the_mesh": {"highest_filled": -9.08, "lowest_empty": -5.32, "shares_of_those_on_the_adsorbate": [0.96, 0.0]}}}, "runs_below": "They are those on the slab with its adsorbate, and any that ran out of memory. The references' had like inputs, and are left out with their warnings. The first steps were stopped after six on purpose, which the DFT code can call a failure.", "run_times": ["relaxations with a learned potential, and not DFT, 2 runs (148 atoms): 1 to 21 s each on one shared H100.", "anneals by molecular dynamics, and relaxations with a learned potential, and not DFT (148 atoms): 29 s on one shared H100.", "search for poses with the learned potential PET-MAD-S 1.6.0 and D3 (148 atoms): 903 s on 16 vCPUs (Intel Xeon).", "r²SCAN+rVV10 first steps from several poses in the DFT code, 3 runs (148 atoms): 85 to 324 s each on 8 vCPUs (AMD EPYC).", "r²SCAN+rVV10 relaxation, 2 runs (148 atoms): 67 to 105 s each on 8 vCPUs (AMD EPYC).", "r²SCAN+rVV10 forces at displaced structures, for vibrations, in the DFT code (148 atoms): 1,264 s on 8 vCPUs (AMD EPYC).", "r²SCAN+rVV10 single point (148 atoms): 248 s on 8 vCPUs (AMD EPYC).", "rev-vdW-DF2 and RPBE single points (148 atoms): 41 s on 8 vCPUs (AMD EPYC).", "HSE06 single point (148 atoms): 21 s on one H200.", "ωB97M-V single point (148 atoms): 30 s on one H200."]}